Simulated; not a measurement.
{"title": "First ligand exchange, on α-cristobalite SiO₂(101) with 4.9 single silanols per nm²: InEt₃ binds at O–H and loses Et as C₂H₆", "sort": "first ligand exchange", "process": "Steps of this sort occur in a precursor's half-cycle of atomic layer deposition. These molecules and this surface are one of many combinations that were calculated for comparison, and need not be a working process.", "equation": "O–H* + InEt₃ → O–InEt₂* + C₂H₆", "notation": "A star marks what is bound to the surface. Et is ethyl.", "surface": "α-cristobalite SiO₂(101) with 4.9 single silanols per nm²", "molecules": ["InEt₃, triethylindium", "C₂H₆, ethane"], "series": [{"series": "on several surfaces: InEt₃ binds at X–H and loses Et as C₂H₆", "what_changes": "the surface", "here": "α-cristobalite SiO₂(101) with 4.9 single silanols per nm²"}, {"series": "on α-cristobalite SiO₂(101) with 4.9 single silanols per nm²: MEt₃ binds at O–H and loses Et as C₂H₆", "what_changes": "the central atom M", "here": "In"}, {"series": "on α-cristobalite SiO₂(101) with 4.9 single silanols per nm²: InL₃ binds at O–H and loses L as HL", "what_changes": "the ligand L", "here": "Et"}], "method": {"slab": "The slab was cut from the bulk crystal, with two sheets of tetrahedra. Its lowest layers are held at the bulk's places, and their cut bonds are capped with H. Its top was annealed with the learned potential PET-MAD-S 1.6, and r²SCAN+rVV10 then chose among several forms. The cell has r²SCAN+rVV10's own lattice constants. For this record DFT relaxed all but the 40 held atoms of the slab's 112 (Si₃₂H₁₆O₆₄), in a periodic cell of 12.86 by 12.86 Å at 99° (1.63 nm²) that is 25 Å high. Any DFT that went into making the slab beforehand, as for its lattice constants, was done in our DFT code, another plane-wave PAW code.", "dft": "Plane-wave PAW DFT in VASP 6.6.1, with a cutoff of 500 eV, the Γ point alone, Gaussian smearing of 0.01 eV and a dipole correction. Each gas is one molecule in a box, at the same cutoff. The PAW datasets are VASP's C_GW_new, H_GW, In_d, O_GW_new and Si, whose projectors are applied in real space on slabs. Structures were converged on r²SCAN+rVV10's own forces, to 0.03 eV/Å unless a doubt says otherwise, by our optimiser, in which a learned potential only chooses the next point. Each energy is then a single point from a fresh start, with its total moment held at a whole number. Where a closed shell on a slab had orbitals that polarise easily, or a narrow gap, a start with opposed moments was tried too, and a triplet if that won, if the gap was narrow or, in r²SCAN+rVV10, if one atom had filled and empty levels close together. A molecule with a small gap was tried at other total moments. Other methods began from r²SCAN+rVV10's moments, and on a slab kept an open shell's total. The lowest state is given, and that search can miss a lower one. The values in HSE06-D3(BJ), rev-vdW-DF2 and RPBE are such single points on r²SCAN+rVV10's structures, and not those methods' own minima or saddles. RPBE has no dispersion term, so can put a state that dispersion binds, as it does a large adsorbed molecule, far too high. Short launches in RPBE start each run, seed its spins, and print the charges of r²SCAN+rVV10's orbitals, which they then hold still. Their energies and forces, of which VASP can warn, aren't used.", "search": "Paths were searched with the potential PET-MAD (PET-MAD-S 1.6, learned from r²SCAN without spin), with D3(BJ) added. From 16 choices of reacting atoms it relaxed 222 poses with the bonds half made, tried to climb from 32 of them to saddles, and drove the bonds from 20 other starts, and found 50 paths, repeats included. The choices were of these sorts: at an OH bonded to one Si, with that group's own hydrogen; at an OH bonded to one Si, with the proton of a neighbour, an OH bonded to one Si; at an OH bonded to one Si, with that group's own hydrogen, from a start that also touches an OH bonded to one Si. A second learned potential made 192 further searches for saddles and relaxed 200 poses of the adsorbed gas. The path that is given began as the second potential's proposal. 10 of the lowest paths were then tried in DFT. The record gives one that runs downhill from the gas if there is one, and otherwise the lowest, preferring those without side reactions. Each saddle has a negative curvature in DFT, and was followed down on both sides. A lower path, or another reaction altogether, may exist. Any barrier between the gas and the path's start wasn't searched for in DFT.", "clusters": "A value “on a cluster” is the slab's in HSE06-D3(BJ), plus the named method's less HSE06-D3(BJ)'s on C6H23InO2Si2, which is cut from each structure around the reacting atoms, with H on its 6 cut bonds. A gas is its own cluster. Those runs are PySCF's, all-electron and scalar-relativistic (X2C), with density fitting and no counterpoise correction. The functionals are in x2c-TZVPPall with added diffuse functions, and the VV10 and rVV10 terms are evaluated on densities that were converged without them. Whatever the cluster leaves out, such as most of a molecule's binding by dispersion, stays the hybrid's. As a test of the cut, the change from r²SCAN+rVV10 to HSE06-D3(BJ) in the barrier differs by 0.02 eV between cluster and slab, or 4% of that value. In six other cases, ωB97M-V's values on a cluster lay a mean 0.07 eV (6%) from its values on the whole slab in our DFT code, mostly binding more, and 0.19 eV (25%) for one adsorption.", "zero_point_terms": "They are harmonic, from the vibrations of 20 atoms at and around the reacting bonds, with all the others held. Each is for r²SCAN+rVV10's own states, and needn't suit a method whose value is between others. None is given for a value whose free molecule isn't wholly among those atoms. DFT's are from central differences of 0.03 Å, which soften the turning of an X–H, so that a free H₂'s or HF's reads up to about 200i cm⁻¹. "}, "known_errors": ["This sort of step missed our check against measurements. Against 4 measured apparent activation energies, of silanes with silica's OH and of water with Al–CH₃, with zero-point terms added, r²SCAN+rVV10 was off by 0.27 eV on average (31% of their mean size), and too low in 2. On the same structures the error was 0.26 eV (30%) in HSE06-D3(BJ), 0.28 eV (33%) in rev-vdW-DF2, 0.48 eV (56%) in RPBE. Of 5 differences over 0.3 eV between those cases, r²SCAN+rVV10 had the right sign in 3, and was off by 0.45 eV (55%) on average. One reference was measured in supercritical CO₂, and one is our slope through two measured rates. No barrier of a metal precursor, or on a nitride, was checked. As a rough test of energies, one molecule's ligand exchanges in r²SCAN+rVV10 released this share of a whole cycle's measured heat, which includes the film's condensation: 72% for Al₂O₃. These checks, and any counts of repeated searches, are from calculations in our DFT code, another code. On our DFT code's structures for 81 cases, VASP's barriers and energies differed from that code's by a mean 0.016 eV in r²SCAN+rVV10 (1.4% of their mean size), by 0.009 eV or less in HSE06-D3(BJ) and RPBE (under 1%), and by 0.031 eV in rev-vdW-DF2 (3%). In the 38 quickest of 64 cases that were repeated whole, r²SCAN+rVV10's values differed by a median 0.013 eV (1%). But three of those searches ended with another path or site, and had values up to fourfold, or 1.5 eV, apart.", "In 97 random steps of this kind, searched with one potential, a second search with twice the tries found a path more than 0.1 eV lower, or one with no barrier, in 16, where barriers averaged 0.9 eV. Three slower ones hadn't ended, and neither search can find a mechanism that wasn't among its routes.", "In our DFT code, a finer k-mesh moved barriers and reaction energies by under 0.01 eV on average (under 1%), and by 0.17 eV at most.", "Energies are electronic ones, extrapolated to no smearing, with no zero-point, thermal or entropy terms and no spin–orbit coupling. They hold for this slab and coverage, and the slab's size wasn't varied for this case."], "reacting_bonds": {"site_and_mechanism": "at an OH bonded to one Si, with that group's own hydrogen, from a start that also touches an OH bonded to one Si", "bonds_to_form": ["H102–C115", "In113–O98"], "bonds_to_break": ["O98–H102", "In113–C115"], "pairs_that_the_search_drew_together": ["In113–O105"]}, "outcome": "One saddle was found on the path.", "values": [{"quantity": "barrier", "definition": "The energy of the saddle less that of the adsorbed complex. The path itself starts 0.17 eV above the latter, and no barrier between those two was calculated.", "eV": {"r²SCAN+rVV10": 0.51, "HSE06-D3(BJ)": 0.61, "rev-vdW-DF2": 0.45, "RPBE": 0.43, "ωB97M-V on a cluster": 0.7}, "agreement": "The slab's 3 methods with dispersion span 0.16 eV, or 31% of r²SCAN+rVV10's value.", "zero_point_term_to_add_eV": {"r²SCAN+rVV10": -0.1}}, {"quantity": "saddle's energy from the gas", "definition": "The energy of the saddle less that of the reactants apart. It's negative where the saddle lies below the gas's level.", "eV": {"r²SCAN+rVV10": -0.53, "HSE06-D3(BJ)": -0.44, "rev-vdW-DF2": -0.42, "RPBE": 0.78, "ωB97M-V on a cluster": -0.38}, "agreement": "The slab's 3 methods with dispersion agree on the sign, and span 0.11 eV, or 21% of r²SCAN+rVV10's value. RPBE, without dispersion, has the opposite sign to r²SCAN+rVV10."}, {"quantity": "reverse barrier", "definition": "The energy of the saddle less that of the path's end.", "eV": {"r²SCAN+rVV10": 1.88, "HSE06-D3(BJ)": 1.87, "rev-vdW-DF2": 1.81, "RPBE": 1.7, "ωB97M-V on a cluster": 2.02}, "agreement": "The slab's 3 methods with dispersion span 0.07 eV, or 4% of r²SCAN+rVV10's value.", "zero_point_term_to_add_eV": {"r²SCAN+rVV10": -0.13}}, {"quantity": "largest rise", "definition": "Each method's own largest rise from one state to a later one, between the reactants and the products, among the states that it calculated. In r²SCAN+rVV10 it's from the adsorbed complex to the saddle.", "eV": {"r²SCAN+rVV10": 0.51, "HSE06-D3(BJ)": 0.61, "rev-vdW-DF2": 0.45, "RPBE": 0.78, "ωB97M-V on a cluster": 0.7}, "agreement": "The slab's 3 methods with dispersion span 0.16 eV, or 31% of r²SCAN+rVV10's value.", "zero_point_term_to_add_eV": {"r²SCAN+rVV10": -0.1}}, {"quantity": "adsorption energy", "definition": "The energy of the adsorbed complex less that of the reactants apart. It's negative where the gas binds, before it reacts. Only places near the reacting sites were searched.", "eV": {"r²SCAN+rVV10": -1.04, "HSE06-D3(BJ)": -1.05, "rev-vdW-DF2": -0.87, "RPBE": 0.35, "ωB97M-V on a cluster": -1.09}, "agreement": "The slab's 3 methods with dispersion agree on the sign, and span 0.18 eV, or 17% of r²SCAN+rVV10's value. RPBE, without dispersion, has the opposite sign to r²SCAN+rVV10."}, {"quantity": "reaction energy", "definition": "The energy of the products apart less that of the reactants apart. It's negative where the step releases energy. The surface after was relaxed from this path's end, and may not be in its lowest form.", "eV": {"r²SCAN+rVV10": -2.12, "HSE06-D3(BJ)": -2.02, "rev-vdW-DF2": -1.98, "RPBE": -1.16, "ωB97M-V on a cluster": -2.1}, "agreement": "The slab's 3 methods with dispersion agree on the sign, and span 0.14 eV, or 7% of r²SCAN+rVV10's value. RPBE, without dispersion, has the same sign as r²SCAN+rVV10."}, {"quantity": "reaction energy before anything leaves", "definition": "The energy of the path's end less that of the reactants apart.", "eV": {"r²SCAN+rVV10": -2.41, "HSE06-D3(BJ)": -2.31, "rev-vdW-DF2": -2.23, "RPBE": -0.92, "ωB97M-V on a cluster": -2.4}, "agreement": "The slab's 3 methods with dispersion agree on the sign, and span 0.18 eV, or 7% of r²SCAN+rVV10's value. RPBE, without dispersion, has the same sign as r²SCAN+rVV10."}, {"quantity": "desorption energy of what leaves", "definition": "The energy of the products apart less that of the path's end. It includes the surface's relaxation afterwards, and no barrier to it was searched for.", "eV": {"r²SCAN+rVV10": 0.29, "HSE06-D3(BJ)": 0.29, "rev-vdW-DF2": 0.25, "RPBE": -0.23, "ωB97M-V on a cluster": 0.3}, "agreement": "The slab's 3 methods with dispersion agree on the sign, and span 0.04 eV, or 14% of r²SCAN+rVV10's value. RPBE, without dispersion, has the opposite sign to r²SCAN+rVV10.", "zero_point_term_to_add_eV": {"r²SCAN+rVV10": -0.02}}], "rate_constants": {"about": "log₁₀ of rates in s⁻¹ over one saddle at one site, by harmonic transition-state theory. Each takes its method's energies, and r²SCAN+rVV10's quantum vibrations of the atoms that the zero-point terms cover, with those under 50 cm⁻¹ raised to that. The spread is that of the methods with dispersion. It isn't the whole error, since tunnelling, other paths, anharmonic motion and the other atoms' entropy are left out. None is given where a barrier is too low for the theory, or from a molecule that the method binds by under 3kT. They haven't been checked against measurements, and aren't rates of growth or etching.", "tables": [{"of": "From the adsorbed complex over the saddle. The molecule can desorb instead, so this doesn't rank gases by how readily they react.", "rates": [{"celsius": 100, "log10_per_second": {"r²SCAN+rVV10": 6.9, "HSE06-D3(BJ)": 5.6, "rev-vdW-DF2": 7.8, "RPBE": null, "ωB97M-V on a cluster": 4.3}, "spread_in_decades": 3.5}, {"celsius": 200, "log10_per_second": {"r²SCAN+rVV10": 8.1, "HSE06-D3(BJ)": 7.0, "rev-vdW-DF2": 8.8, "RPBE": null, "ωB97M-V on a cluster": 6.0}, "spread_in_decades": 2.8}, {"celsius": 300, "log10_per_second": {"r²SCAN+rVV10": 8.8, "HSE06-D3(BJ)": 8.0, "rev-vdW-DF2": 9.4, "RPBE": null, "ωB97M-V on a cluster": 7.2}, "spread_in_decades": 2.2}, {"celsius": 400, "log10_per_second": {"r²SCAN+rVV10": 9.4, "HSE06-D3(BJ)": 8.6, "rev-vdW-DF2": 9.9, "RPBE": null, "ωB97M-V on a cluster": 8.0}, "spread_in_decades": 1.9}]}, {"of": "Backwards from the path's end over the saddle. The molecule can desorb instead, so this doesn't rank gases by how readily they react.", "rates": [{"celsius": 100, "log10_per_second": {"r²SCAN+rVV10": -12.1, "HSE06-D3(BJ)": -12.0, "rev-vdW-DF2": -11.1, "RPBE": null, "ωB97M-V on a cluster": -14.0}, "spread_in_decades": 2.9}, {"celsius": 200, "log10_per_second": {"r²SCAN+rVV10": -7.2, "HSE06-D3(BJ)": -7.1, "rev-vdW-DF2": -6.4, "RPBE": null, "ωB97M-V on a cluster": -8.6}, "spread_in_decades": 2.2}, {"celsius": 300, "log10_per_second": {"r²SCAN+rVV10": -3.9, "HSE06-D3(BJ)": -3.8, "rev-vdW-DF2": -3.3, "RPBE": null, "ωB97M-V on a cluster": -5.1}, "spread_in_decades": 1.8}, {"celsius": 400, "log10_per_second": {"r²SCAN+rVV10": -1.6, "HSE06-D3(BJ)": -1.6, "rev-vdW-DF2": -1.1, "RPBE": null, "ωB97M-V on a cluster": -2.7}, "spread_in_decades": 1.6}]}]}, "notes": ["A separate search over sites and conformers found no product of this equation alone that lies more than 0.05 eV below this path's.", "HSE06-D3(BJ)'s exact exchange is on VASP's coarser grid (PRECFOCK = Fast). "], "states": {"about": "All of these are r²SCAN+rVV10's, unless a key names another method. An atom's number is its place in the cell, and a bonded neighbour is any atom within about 1.3 times the sum of the covalent radii, which at a saddle can be a mere contact. Energies count from the surface before the step, with any arriving gas far away. An imaginary wavenumber is from DFT's curvature along a direction that the optimiser's model gave, so its size is roughly a lower limit. Stiff vibrations are the harmonic ones above 1300 cm⁻¹, of the atoms around the reacting bonds alone. A slab's gap and edges are those of the whole thin slab at its k-points, surface states and underside included, so they aren't the material's own. Where a molecule has no bound empty level, its LUMO is a state of its box. The dipole is the whole cell's, and is positive where its positive end is on top. Bader's charges are from VASP's smooth valence density, in basins that critic2 found, and in tests lay up to 0.23 e from those of our DFT code (about 6% of Si's, and 10% of H's). ", "in_order": [{"state": "the surface before the step", "is": "a minimum", "lengths_Å": {"O98–H102": 0.97}, "stiff_vibrations_per_cm": [3705, 3773], "bonded_neighbours_Å": {"O98": "H102 0.97, Si74 1.63", "H102": "O98 0.97", "O105": "H109 0.96, Si81 1.63"}, "bader_charges_e": {"O98": -1.49, "H102": 0.69, "O105": -1.47}, "gap_eV": {"r²SCAN+rVV10": 6.71, "HSE06-D3(BJ)": 7.75}, "band_edges_from_the_vacuum_eV": {"r²SCAN+rVV10": {"highest_filled": -8.31, "lowest_empty": -1.59}, "HSE06-D3(BJ)": {"highest_filled": -9.19, "lowest_empty": -1.44}}, "dipole_e_Å": -0.1}, {"state": "the arriving gas", "is": "a molecule of InC₆H₁₅", "lengths_Å": {"In113–C115": 2.19}, "bonded_neighbours_Å": {"In113": "C129 2.19, C122 2.19, C115 2.19", "C115": "H119 1.10, H120 1.10, C114 1.53, In113 2.19"}, "bader_charges_e": {"In113": 1.14, "C115": -0.29}, "homo_lumo_gap_eV": {"r²SCAN+rVV10": 4.09, "HSE06-D3(BJ)": 4.74}}, {"state": "the adsorbed complex", "is": "a minimum off the path, the lowest that was found with the gas whole, which may lie at another site", "energy_eV": -1.04, "lengths_Å": {"In113–C115": 2.2, "In113–O98": 2.46, "In113–H102": 2.86}, "bonded_neighbours_Å": {"O98": "H102 0.98, Si74 1.65, In113 2.46", "H102": "O98 0.98", "In113": "C129 2.19, C115 2.20, C122 2.21, O98 2.46", "C115": "H119 1.10, H120 1.10, C114 1.53, In113 2.20"}, "bader_charges_e": {"O98": -1.5, "H102": 0.7, "In113": 1.22, "C115": -0.25, "sum over the atoms from the gas": 0.02}, "gap_eV": {"r²SCAN+rVV10": 3.93, "HSE06-D3(BJ)": 4.69}, "dipole_e_Å": -0.03}, {"state": "the path's start", "is": "a minimum", "energy_eV": -0.88, "lengths_Å": {"H102–C115": 2.53, "In113–O98": 4.32, "O98–H102": 0.96, "In113–C115": 2.21, "In113–O105": 2.45}}, {"state": "the saddle", "is": "a saddle", "energy_eV": -0.53, "lengths_Å": {"H102–C115": 1.52, "In113–O98": 2.64, "O98–H102": 1.13, "In113–C115": 2.41, "In113–O105": 2.75}, "angles_deg": {"O98–H102–C115": 179, "In113–C115–H102": 62, "H102–O98–In113": 54, "C115–In113–O98": 63}, "imaginary_wavenumber_per_cm": 576, "bonded_neighbours_Å": {"O98": "H102 1.13, Si74 1.62", "H102": "O98 1.13, In113 2.17", "O105": "H109 0.97, Si81 1.64", "In113": "C122 2.16, C129 2.17, C115 2.41, H102 2.17", "C115": "H120 1.10, H119 1.10, C114 1.53, In113 2.41"}, "bader_charges_e": {"O98": -1.5, "H102": 0.53, "O105": -1.49, "In113": 1.27, "C115": -0.32}, "gap_eV": {"r²SCAN+rVV10": 4.21, "HSE06-D3(BJ)": 4.95}, "dipole_e_Å": 0.17}, {"state": "the path's end", "is": "a minimum", "energy_eV": -2.41, "lengths_Å": {"H102–C115": 1.09, "In113–O98": 2.13, "O98–H102": 2.72, "In113–C115": 3.54, "In113–O105": 2.47}, "bonded_neighbours_Å": {"O98": "Si74 1.59, In113 2.13", "H102": "C115 1.09", "O105": "H109 0.97, Si81 1.66, In113 2.47", "In113": "O98 2.13, O105 2.47, C122 2.16, C129 2.16", "C115": "H120 1.09, H102 1.09, H119 1.10, C114 1.52"}, "bader_charges_e": {"O98": -1.52, "H102": -0.01, "O105": -1.48, "In113": 1.37, "C115": 0.07}, "gap_eV": {"r²SCAN+rVV10": 4.53, "HSE06-D3(BJ)": 5.27}, "dipole_e_Å": 0.17}, {"state": "the surface after the step", "is": "a minimum", "lengths_Å": {"In113–O98": 2.13, "In113–O105": 2.44}, "stiff_vibrations_per_cm": [1437, 1444, 3033, 3036, 3086, 3094, 3602], "bonded_neighbours_Å": {"O98": "Si74 1.59, In113 2.13", "O105": "H109 0.97, Si81 1.66, In113 2.44", "In113": "O98 2.13, O105 2.44, C122 2.16, C129 2.16"}, "bader_charges_e": {"O98": -1.52, "O105": -1.48, "In113": 1.36}, "gap_eV": {"r²SCAN+rVV10": 4.55, "HSE06-D3(BJ)": 5.26}, "band_edges_from_the_vacuum_eV": {"r²SCAN+rVV10": {"highest_filled": -5.93, "lowest_empty": -1.38}, "HSE06-D3(BJ)": {"highest_filled": -6.46, "lowest_empty": -1.2}}, "dipole_e_Å": 0.18}, {"state": "the leaving gas", "is": "a molecule of C₂H₆", "lengths_Å": {"H102–C115": 1.09}, "bonded_neighbours_Å": {"H102": "C115 1.09", "C115": "H102 1.09, H119 1.09, H120 1.09, C114 1.52"}, "bader_charges_e": {"H102": -0.01, "C115": 0.11}, "homo_lumo_gap_eV": {"r²SCAN+rVV10": 8.34, "HSE06-D3(BJ)": 8.75}}]}, "structures": {"about": "Positions in Å of the reacting groups and the atoms that hold them, with the vacuum along +z. The slab is periodic in its plane, so two bonded atoms may be printed a cell apart. The minima and saddles are r²SCAN+rVV10's.", "the path's start": "Si74 1.15 10.63 12.37; Si81 5.03 12.22 12.71; O98 1.29 11.39 13.80; H102 1.51 10.89 14.60; O105 4.83 11.44 14.14; H109 4.92 10.47 14.11; In113 4.60 12.02 16.51; C114 2.83 9.41 16.09; C115 2.79 10.78 16.78; H116 1.92 8.82 16.25; H117 3.66 8.80 16.45; H118 2.97 9.48 15.00; H119 2.66 10.63 17.86; H120 1.91 11.37 16.47; C121 7.69 11.80 16.02; C122 6.57 11.11 16.79; H123 7.84 12.83 16.36; H124 8.65 11.28 16.13; H125 7.48 11.86 14.95; H126 6.80 11.08 17.86; H127 6.49 10.06 16.48; C128 4.96 14.97 15.30; C129 4.28 14.20 16.43; H130 6.04 14.78 15.26; H131 4.56 14.70 14.32; H132 4.83 16.05 15.40; H133 3.20 14.39 16.42; H134 4.64 14.57 17.40", "the saddle": "Si74 1.18 10.69 12.38; Si81 5.00 12.23 12.74; O98 1.35 11.53 13.76; H102 0.94 11.20 14.75; O105 4.74 11.46 14.16; H109 4.93 10.51 14.15; In113 2.70 11.32 16.01; C114 -0.10 9.35 15.68; C115 0.37 10.75 16.09; H116 -0.98 9.02 16.24; H117 0.69 8.61 15.83; H118 -0.37 9.31 14.62; H119 0.55 10.76 17.18; H120 -0.44 11.49 15.97; C121 5.02 9.36 16.83; C122 3.57 9.37 16.35; H123 5.13 9.85 17.80; H124 5.39 8.33 16.95; H125 5.70 9.87 16.15; H126 2.91 8.89 17.09; H127 3.46 8.80 15.43; C128 4.01 14.19 15.76; C129 2.94 13.41 16.53; H130 4.99 13.72 15.84; H131 3.77 14.26 14.70; H132 4.09 15.22 16.14; H133 1.96 13.89 16.44; H134 3.18 13.40 17.61", "the path's end": "Si74 1.16 10.74 12.42; Si81 4.98 12.24 12.70; O98 1.36 11.57 13.77; H102 -0.69 11.32 15.53; O105 4.72 11.42 14.12; H109 5.00 10.49 14.10; In113 2.64 11.31 15.45; C114 -0.77 9.15 15.48; C115 -0.71 10.47 16.23; H116 -0.76 8.30 16.17; H117 0.07 9.03 14.80; H118 -1.68 9.08 14.89; H119 0.18 10.54 16.87; H120 -1.57 10.60 16.89; C121 4.08 8.90 16.77; C122 2.89 9.20 15.86; H123 3.96 9.34 17.76; H124 4.22 7.82 16.90; H125 5.02 9.29 16.36; H126 1.96 8.85 16.32; H127 2.98 8.69 14.90; C128 3.86 14.17 15.76; C129 2.80 13.25 16.38; H130 4.86 13.73 15.81; H131 3.65 14.38 14.70; H132 3.89 15.13 16.27; H133 1.81 13.72 16.34; H134 3.03 13.08 17.44"}, "run_times": ["search for the step's paths with the learned potential PET-MAD and D3(BJ) (134 atoms): 5,487 s on 16 vCPUs (AMD EPYC).", "first guesses at the step's saddles with the learned potential PET-MAD and D3(BJ) (134 atoms): 514 s on 16 vCPUs (AMD EPYC).", "searches for saddles and their ends with a learned potential, and not DFT, 3 runs (134 atoms): 33 to 200 s each on one shared H100.", "relaxations with a learned potential, and not DFT, 2 runs (126 to 134 atoms): 43 to 57 s each on one shared H100.", "checks of the proposed structures with the learned potential PET-MAD and D3(BJ), 2 runs (134 atoms): 56 to 463 s each on 8 vCPUs (AMD EPYC).", "search for the lowest product with the learned potential PET-MAD and D3(BJ) (134 atoms): 887 s on 16 vCPUs (AMD EPYC).", "single points of a molecule or a capped cluster in HSE06-D3(BJ), ωB97M-V, r²SCAN+rVV10, in a triple-zeta basis, in PySCF, 4 runs (8 to 26 atoms): 26 to 252 s each on 8 vCPUs (AMD EPYC, Intel Xeon).", "single points of a molecule or a capped cluster in HSE06-D3(BJ), ωB97M-V, r²SCAN+rVV10, in a triple-zeta basis, in PySCF, 3 runs (34 atoms): 255 to 450 s each on 16 vCPUs (AMD EPYC, Intel Xeon)."]}